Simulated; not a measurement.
{"formula": "V3CrMn2", "space_group": "P4/mmm", "property": "optical response and colour of a metal", "method": {"name": "r²SCAN", "program": "dft", "known_error": "In our tests on 21 metals, its reflectance near 633 nm missed the measured one by 4 percentage points in the median, but by 19 to 28 in copper, TiN and AuAl₂, and in an earlier test by 38 in VN."}, "notes": ["The spectrum is that of independent particles, without local fields or spin–orbit coupling. The free electrons' damping isn't calculated, but taken as 0.1 eV. The transitions between bands are smeared by 0.1 eV, and their lifetimes, which would smooth peaks and dips, are left out.", "A reflectance is a flat surface's at normal incidence, and the colour is that of its mirror reflection in daylight. They and ε are means over polarisations. The film is free-standing and has that mean ε, and the sunlight is AM1.5G. The sphere is far smaller than the wavelength, and a value for a range is a mean over photon energy. The dip is the lowest clear local minimum from 390 to 750 nm, and its place is only rough.", "These are the figures of the magnetic order that is given, and can change much with that order. The plasma energy and colour can be far off if the moments are false.", "The lowest plasmon is taken as the first energy at which ε₁ rises through zero with an ε₂ under 2, or under 5 if that zero is sharp. The strongest peak of energy loss can lie far higher. Over 8 eV ε₁ often grazes zero, so the plasmon can be many eV wide, and another zero could have counted. Its energy hasn't been tested against measurement.", "The remaining notes are on the crystal's structure and ground state.", "r²SCAN puts the magnetic metals Cr, Fe and Co too low in energy beside many of their compounds, so one that has been made can seem unstable, most of all where that element is among its competing phases.", "r²SCAN can give a metal moments that are too large, or that the real one lacks, and can choose the wrong order.", "r²SCAN's large moments on V made several metals' volumes over 5% too large in our tests."], "values": {"unscreened_plasma_energy_of_free_electrons_eV": 4.46, "least_unscreened_plasma_energy_over_polarisations_eV": 4.26, "polarisation_of_plasmon_and_onset": "none, as they are those of the mean ε", "lowest_plasmon_eV": 10.13, "interband_onset_eV": null, "reflectance_percent": {"450 nm": 53, "550 nm": 49, "633 nm": 48, "650 nm": 48}, "permittivity_at_633_nm": {"ε1": 9.8, "ε2": 19}, "dip_in_reflectance": {"wavelength_nm": 670, "reflectance_percent": 48}, "interband_ε2": {"0.5 eV": 48, "0.75 eV": 48, "1 eV": 32, "1.25 eV": 25, "1.5 eV": 21, "2 eV": 19, "3 eV": 29, "5 eV": 10}, "colour_CIELAB": {"L*": 76, "a*": 1, "b*": -4, "C*": 4}, "sunlight_absorbed_by_an_opaque_piece_percent": 44, "daylight_through_a_10_nm_film_percent": 21, "width_of_hyperbolic_range_eV": 0.0, "absorption_of_a_small_sphere_in_water_um2_per_um3": {"400 to 700 nm": 8.2, "700 to 1350 nm": 5.6}, "mean_interband_ε2_from_800_to_2500_nm": 34}, "structure": {"cell": {"a": 2.952, "c": 8.826}, "sites": [["V", "1a", 0, 0, 0], ["V", "2g", 0, 0, 0.3344], ["Cr", "1d", 0.5, 0.5, 0.5], ["Mn", "2h", 0.5, 0.5, 0.1663]], "relaxed_in": "r²SCAN", "starting_structure": "a calculated one from the Alexandria database"}, "ground_state": {"method": "r²SCAN", "program": "dft", "energy_above_hull_meV_per_atom": 3, "magnetic_order": "ferrimagnetic"}, "notes_on_the_results": {"notes": ["The free electrons' plasma energy is 4.46 eV (4.6 across c and 4.3 along c). The mean ε₁ first rises through zero at 1.29 eV, but with an ε₂ of 25 that is too damped to count as a plasmon. The lowest zero that is sharp, or has little loss, is the plasmon at 10.13 eV.", "Up to 8 eV, the mean ε₂ of the transitions between bands has local peaks of 31 at 3.2 eV and 4.7 at 7.4 eV. It is already over 1 at 0.3 eV, the lowest energy that is looked at, so no onset is given. A clear window, in which it stays under 1 just above the plasmon, is looked for only where the plasmon lies under 5 eV.", "The absorption of a small sphere of it in water has no strong, clear peak between 0.5 and 5 eV, but rises to 36 μm² per μm³ by 5 eV. The sphere's plasmon needs ε₁ near −3.5 and a small ε₂."]}, "run_times": {"this_property": ["r²SCAN single point with independent-particle optics (6 atoms, 1,152 k-points, 98 bands, k·p interpolation between the k-points, spin-polarised): 2.6 min on 4 vCPUs (AMD EPYC)."]}}